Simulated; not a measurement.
{"formula": "Cs7Au4F", "space_group": "C2/m", "property": "Mössbauer parameters", "of": {"nucleus": "197Au"}, "method": {"name": "r²SCAN", "program": "dft", "known_error": "Those of linear gold(I) were 11 to 38% too small, and those of square-planar gold(III) up to 1.9 mm/s off, most of all where the measured one is near zero. These runs use the DFT code's usual PAW data, as the ground state did."}, "notes": ["The hyperfine field rests on the calculated magnetic order, leaves out its orbital and dipolar parts, which can be as large, and isn't given as a value. It has hardly been tested at this nucleus, and may be several times off.", "Spin–orbit coupling is left out, which can move the gradients at and beside Au. In our tests it moved some heavy elements' by next to nothing, and Bi's in Bi₂Se₃ by over half.", "The gradients are those of the magnetic state, whose order, uneven filling of the orbitals or slight distortion can give a site a gradient or an asymmetry that the structure's symmetry forbids.", "Where the asymmetry is near 1, the signs and Vzz's axis say little.", "The line was fitted to shifts from −1.47 to +2.45 mm/s, so one outside that range may be further off."], "caution": "Some of these results are doubtful; see the notes after them.", "values": {"sites": {"Au1": {"isomer_shift_mm_per_s": null, "quadrupole_splitting_mm_per_s": -0.16, "Vzz_1e21_V_per_m2": -1.48, "asymmetry": 0.24, "Vzz_axis": "along c (towards a neighbouring Cs)", "contact_hyperfine_field_T": null}, "Au2": {"isomer_shift_mm_per_s": null, "quadrupole_splitting_mm_per_s": -0.22, "Vzz_1e21_V_per_m2": -1.86, "asymmetry": 0.87, "Vzz_axis": "at 49° to its shortest bond (to Cs)", "contact_hyperfine_field_T": null}}}, "structure": {"cell": {"a": 18.709, "b": 5.938, "c": 13.088, "beta": 129.97}, "sites": [["Cs", "2a", 0, 0, 0], ["Cs", "4i", 0.1349, 0, 0.5453], ["Cs", "4i", 0.288, 0, 0.1542], ["Cs", "4i", 0.4336, 0, 0.7398], ["Au", "4i", 0.0838, 0, 0.7984], ["Au", "4i", 0.2201, 0, 0.3598], ["F", "2b", 0, 0.5, 0]], "relaxed_in": "r²SCAN", "starting_structure": "a calculated one from the Alexandria database"}, "ground_state": {"method": "r²SCAN", "program": "dft", "energy_above_hull_meV_per_atom": 47, "magnetic_order": "ferromagnetic", "kind_of_order_is_decided_in_this_method": false}, "notes_on_the_results": {"notes": ["The parameters are for atoms at rest. Velocities are for the γ ray of 77.3 keV. The splitting has the sign of eQVzz, for the ground level's tabulated quadrupole moment Q of +547 mb (Stone, IAEA, INDC(NDS)-0833, 2021). A site's number counts its element's sites in the structure's order.", "At Au1 the isomer shift comes out as +7.98 mm/s.", "At Au1, a coarser mesh of k-points changes the quadrupole splitting by 0.04 mm/s.", "At Au1 the calculation gives a contact hyperfine field of −2.9 T, counted as positive along the crystal's net spin moment.", "At Au2 the isomer shift comes out as +8.13 mm/s.", "At Au2, a coarser mesh of k-points changes the quadrupole splitting by 0.03 mm/s.", "At Au2 the calculation gives a contact hyperfine field of +3.4 T, counted as positive along the crystal's net spin moment.", "By Löwdin's projections in the DFT code, Au1's d orbitals hold 9.82 electrons, and dxy + dx²−y² − (dxz + dyz)/2 − dz² is −0.01, with z along the axis of Vzz; Au2's d orbitals hold 9.82 electrons, and dxy + dx²−y² − (dxz + dyz)/2 − dz² is 0.00, with z along the axis of Vzz. These counts move charge from anions to cations, so they compare only between sites with like neighbours, and to about 0.03 electron. A positive imbalance makes Vzz more positive, but uneven p orbitals, which aren't counted, often outweigh it.", "The isomer shift is against a source in Pt, from the density at the nucleus by a straight line that is fitted to the measured shifts of 12 sites. It misses those by nearly a fifth of their range, so the shift isn't given as a value.", "The remaining notes are on the crystal's structure and ground state.", "The magnetic order is undecided, since no order with opposed spins was tried. DFT often gives a metal weak moments that the real one lacks, so this one's may not be real."]}, "run_times": {"this_property": ["r²SCAN single point with electric field gradients (12 atoms, 375 k-points, spin-polarised): 76 s on 16 vCPUs (Intel Xeon).", "r²SCAN single point with electric field gradients on a coarser k-mesh as a check (12 atoms, 180 k-points, spin-polarised): 1.7 min on 16 vCPUs (Intel Xeon).", "r²SCAN single point (12 atoms, 180 k-points, spin-polarised): 1.9 min on 16 vCPUs (Intel Xeon).", "Together these used 77 vCPU-minutes."]}}